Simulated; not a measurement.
{"formula": "SrCd2Sb2", "space_group": "P-3m1", "property": "relaxed structure and ground state", "method": {"name": "PBEsol", "program": "VASP 6.6.1", "in_general": "The crystal is relaxed with density functional theory in VASP, a plane-wave PAW code, using PBEsol, a GGA functional, with spin. DFT starts from a learned potential's guess (PET-MAD or PET-OMat) where that lies near the starting structure, and from the starting structure too where the guess goes far. A few collinear magnetic orders are tried wherever a moment survives, and the relaxation keeps the starting symmetry unless such an order lowers it. All this is at 0 K, for perfectly ordered crystals, without zero-point energy, spin–orbit coupling, a Hubbard U or long-range dispersion forces. VASP gives the energies, forces and stresses, and our own optimiser moves the atoms and the cell, with the stress corrected for the finite cutoff."}, "values": {"volume_Å3_per_atom": 29.6, "density_g_per_cm3": 6.24, "formation_energy_eV_per_atom": -0.504, "band_gap_eV": 0.0, "magnetic_order": "none"}, "structure": {"cell": {"a": 4.705, "c": 7.721}, "sites": [["Sr", "1a", 0, 0, 0], ["Cd", "2d", "1/3", "2/3", 0.368], ["Sb", "2d", "1/3", "2/3", 0.7507]], "relaxed_in": "PBEsol", "starting_structure": "a measured one from the Crystallography Open Database", "before_relaxation": {"space_group": "P-3m1", "cell": {"a": 4.709, "c": 7.822}, "sites": [["Sr", "1a", 0, 0, 0], ["Cd", "2d", "1/3", "2/3", 0.3692], ["Sb", "2d", "1/3", "2/3", 0.7492]]}}, "measured": ["Measured at an unlisted temperature: a = 4.709 Å and c = 7.822 Å (Zeitschrift für Naturforschung B 33, 382, 1978; COD 7221362). The relaxed volume is 1.5% smaller. In the measured cell, the relaxed fractional coordinates put every atom within 0.02 Å of its measured place."], "notes_on_the_results": {"notes": ["Relaxed SrCd₂Sb₂: space group P-3m1, 5 atoms in the primitive cell, 29.60 Å³ per atom, 6.24 g/cm³", "Neighbours: Sr has 6 Sb at 3.33 Å and 6 Cd at 3.93 Å. Cd has 4 Sb (3 at 2.87 and 1 at 2.95 Å), 3 Cd at 3.40 Å and 3 Sr at 3.93 Å. Sb has 4 Cd (3 at 2.87 and 1 at 2.95 Å) and 3 Sr at 3.33 Å.", "Formation energy: −0.504 eV per atom, from fcc Sr (space group Fm-3m), hcp Cd (space group P6_3/mmc) and rhombohedral Sb (space group R-3m).", "Magnetism: no moments. No lower state came from starting with parallel spins.", "Band gap (PBEsol): none, or under 0.05 eV, as the valence and conduction bands touch or nearly do. The density of states at the Fermi level, averaged over about 0.1 eV, is under 0.02 per eV per atom."]}, "run_times": {"this_calculation": ["VASP, PBEsol single point, 4 runs (5 atoms): from 22 s (196 k-points, light settings) to 32 s (375 k-points) on 16 vCPUs, summing to 1.9 min.", "The learned potential PET-OMat, finite-difference Hessian to precondition DFT's relaxation, 2 runs (5 atoms): 9 to 10 s each on 4 vCPUs (AMD EPYC).", "VASP, PBEsol relaxation, 2 runs (5 atoms, 3 steps): 60 s (75 k-points) and 62 s (196 k-points) on 16 vCPUs (AMD EPYC).", "VASP, PBEsol single point with band energies (5 atoms, 375 k-points, bands at 462 k-points): 3.6 min on 16 vCPUs (AMD EPYC).", "Together these used 2.0 vCPU-hours."]}}